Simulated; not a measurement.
{"formula": "Rh2SnBi", "space_group": "P2_1/c", "property": "plasma frequency and Fermi velocity", "method": {"name": "r²SCAN", "program": "The DFT code and BoltzTraP2 26.3.1", "known_error": "In our tests on 28 metals, its plasma frequencies missed the measured ones by 13% in the median and were mostly too high, most of all in the magnets Fe and FeSn, at 1.7 and 2.6 times the measured."}, "notes": ["BoltzTraP2 interpolated the bands from 3718 irreducible k-points. The sums over the Fermi surface are at 300 K, without spin–orbit coupling. The plasma frequency is Drude's, unscreened. All electrons are taken to have one mean free path λ, which isn't calculated. Correlations that make electrons heavier are left out."], "structure": {"cell": {"a": 7.933, "b": 6.711, "c": 5.882, "beta": 90}, "sites": [["Rh", "4e", 0.1172, 0.2067, 0.4953], ["Rh", "4e", 0.3658, 0.71, 0.0065], ["Sn", "4e", 0.1215, 0.584, 0.2979], ["Bi", "4e", 0.372, 0.0905, 0.2058]], "relaxed_in": "r²SCAN", "starting_structure": "a calculated one from the Alexandria database"}, "values": {"plasma_frequency_eV": 2.97, "rms_fermi_velocity_1e5_m_per_s": 5.44, "resistivity_times_mean_free_path_1e-16_ohm_m2": 32.9, "lowest_plasma_frequency_eV": 2.15, "highest_plasma_frequency_eV": 3.91, "resistivity_times_mean_free_path_along_best_axis_1e-16_ohm_m2": 19.7, "resistivity_times_mean_free_path_along_worst_axis_1e-16_ohm_m2": 65.3}, "ground_state": {"method": "r²SCAN", "program": "dft", "energy_above_hull_meV_per_atom": 0, "magnetic_order": "none"}, "notes_on_the_results": {"notes": ["The plasma frequency is 3.91 eV at 3° from a, 2.54 along b and 2.15 at 3° from the normal to the ab plane, with a root mean square of 2.97. On their own k-mesh, these sums have 0.22 states per eV and atom at the Fermi level.", "The resistivity times λ is 19.7 × 10⁻¹⁶ Ω m² at 3° from a, 39.6 along b and 65.3 at 3° from the normal to the ab plane, with a harmonic mean of 32.9."]}, "run_times": {"this_property": ["r²SCAN single point with band energies, 14 runs (16 atoms, 144 k-points): from 17 s (bands at 74 k-points) to 81 s (bands at 743 k-points) on 16 vCPUs (Intel Xeon), summing to 14 min.", "BoltzTraP2, band interpolation and Boltzmann transport, 4 runs (16 atoms, 9 bands): from 2 s (194 irreducible k-points) to 8 s (1,328 irreducible k-points) on 4 vCPUs (AMD EPYC), summing to 16 s.", "BoltzTraP2, band interpolation and Boltzmann transport (16 atoms, 9 bands, 3,718 irreducible k-points): 34 s on 32 vCPUs (Intel Xeon).", "Together these used 4.0 vCPU-hours."]}}